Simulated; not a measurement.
{"formula": "KNaTcBr6", "space_group": "P-31c", "property": "altermagnetism and spin splitting", "method": {"name": "r²SCAN+rVV10", "program": "dft", "known_error": "Its classing of a given order agreed with a second analysis for all 137 antiferromagnets in our tests, so it is as sure as the calculated order and structure."}, "notes": ["These values belong to the calculated collinear order, which may well not be the real one, and another order would have others.", "The remaining notes are on the crystal's structure and ground state.", "Without a U, the gap in r²SCAN+rVV10 of a compound with moments on an open d shell can be several times too narrow.", "r²SCAN+rVV10 can choose the wrong magnetic order, or give one to a crystal that really has none."], "values": {"is_altermagnet": false, "largest_spin_moment_within_a_sphere_μB": 2.2}, "structure": {"cell": {"a": 7.188, "c": 13.011}, "sites": [["K", "2b", 0, 0, 0], ["Na", "2c", "1/3", "2/3", 0.25], ["Tc", "2d", "2/3", "1/3", 0.25], ["Br", "12i", 0.0411, 0.3901, 0.6367]], "relaxed_in": "r²SCAN+rVV10", "starting_structure": "a calculated one from the Alexandria database"}, "ground_state": {"method": "r²SCAN+rVV10", "program": "dft", "energy_above_hull_meV_per_atom": 44, "magnetic_order": "antiferromagnetic"}, "notes_on_the_results": {"notes": ["In the calculated order, spins are opposed in 2/3 of the Tc–Tc pairs at 7.19 Å and in 2/3 at 7.72 Å. The real crystal's pattern can be another.", "It isn't an altermagnet, since a translation takes one spin's atoms to the other's, which makes the two spins' bands the same at every k-point. None of the orders that were searched is one."]}}